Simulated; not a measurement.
{"formula": "CsGeCl3", "space_group": "R3m", "property": "relaxed structure and ground state", "method": {"name": "PBEsol", "program": "dft", "in_general": "The crystal is relaxed with density functional theory in a plane-wave PAW code, using PBEsol, a GGA functional, with spin. DFT starts from a learned potential's guess (PET-MAD or PET-OMat) where that lies near the starting structure, and from the starting structure too where the guess goes far. A few collinear magnetic orders are tried wherever a moment survives, and the relaxation keeps the starting symmetry unless such an order lowers it. All this is at 0 K, for perfectly ordered crystals, without zero-point energy, spin–orbit coupling, a Hubbard U or long-range dispersion forces."}, "values": {"volume_Å3_per_atom": 29.94, "density_g_per_cm3": 3.46, "formation_energy_eV_per_atom": -1.412, "band_gap_eV": 1.37, "least_direct_gap_eV": 1.37, "magnetic_order": "none"}, "structure": {"cell": {"a": 7.504, "c": 9.207}, "sites": [["Cs", "3a", 0, 0, 0], ["Ge", "3a", 0, 0, 0.4876], ["Cl", "9b", 0.156, 0.844, 0.3453]], "relaxed_in": "PBEsol", "starting_structure": "a calculated one from the Materials Project", "before_relaxation": {"space_group": "R3m", "cell": {"a": 7.694, "c": 9.535}, "sites": [["Cs", "3a", 0, 0, 0], ["Ge", "3a", 0, 0, 0.4829], ["Cl", "9b", 0.1506, 0.8494, 0.351]]}}, "notes_on_the_results": {"notes": ["Relaxed CsGeCl₃: space group R3m, 5 atoms in the primitive cell, 29.94 Å³ per atom, 3.46 g/cm³", "Neighbours: Cs has 12 Cl (3 at 3.75, 6 at 3.76 and 3 at 3.77 Å) [CsCl₁₂ cuboctahedron]. Ge has 6 Cl (3 at 2.41 and 3 at 2.90 Å) [GeCl₃ trigonal pyramid]. Cl has 2 Ge at 2.41 and 2.90 Å (176° apart) and 4 Cs (1 at 3.75, 2 at 3.76 and 1 at 3.77 Å).", "Formation energy: −1.412 eV per atom, from bcc Cs (space group Im-3m), Ge (space group Fd-3m) and Cl₂ molecules.", "Magnetism: no moments survive from a start with parallel spins.", "Band gap (PBEsol): 1.37 eV, direct, at the zone-boundary point k = (0, 0, 1.5). Here k is in the reciprocal axes of the conventional cell."]}, "run_times": {"this_calculation": ["PBEsol single point, 2 runs (5 atoms): 4 s (54 k-points, spin-polarised) and 5 s (256 k-points) on 4 vCPUs (AMD EPYC).", "PBEsol relaxation (5 atoms, 54 k-points, 5 steps): 5 s on 4 vCPUs (AMD EPYC).", "PBEsol single point with band energies, 2 runs (5 atoms, 54 k-points): 4 s (bands at 17 k-points) and 5 s (bands at 69 k-points) on 4 vCPUs (AMD EPYC).", "Together these used 92 vCPU-seconds."]}}